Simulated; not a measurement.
{"formula": "LaSc(AsO4)2", "space_group": "P-3m1", "property": "band gap", "method": {"name": "HSE06, without phonons or spin–orbit coupling, but for the values that name the coupling", "program": "dft"}, "values": {"band_gap_eV": 5.66, "gap_type": "indirect", "valence_top_at": "K", "conduction_bottom_at": "Γ", "least_direct_gap_eV": 5.7, "least_direct_gap_at": "Γ", "band_gap_with_spin_orbit_eV": 5.66}, "structure": {"cell": {"a": 5.409, "c": 6.937}, "sites": [["La", "1a", 0, 0, 0], ["Sc", "1b", 0, 0, 0.5], ["As", "2d", "1/3", "2/3", 0.2207], ["O", "2d", "1/3", "2/3", 0.9804], ["O", "6i", 0.1632, 0.8368, 0.298]], "relaxed_in": "r²SCAN", "starting_structure": "a calculated one from the Alexandria database"}, "ground_state": {"method": "r²SCAN", "program": "dft", "energy_above_hull_meV_per_atom": 85, "band_gap_eV": 4.37, "magnetic_order": "none"}, "notes_on_the_results": {"notes": ["Spin–orbit coupling doesn't change the gap in r²SCAN on this structure, and so is taken not to change HSE06's."], "on_the_method": {"known_error": "In our tests on crystals other than halides to which it gave 4 to 6 eV, HSE06 missed 14 measured band gaps by 0.4 eV on average, nearly always too narrow, and 28 edges of absorption by as much, either way."}}, "run_times": {"this_property": ["HSE06 single point with band energies (12 atoms, 36 k-points, bands at 3 k-points): 15 s on 16 vCPUs (AMD EPYC).", "r²SCAN+SOC single point with band energies (12 atoms, 72 k-points, with a search for the band edges over many further k-points): 12 s on 16 vCPUs (AMD EPYC).", "Together these used 7.2 vCPU-minutes.", "Of these, the runs added for a study of the band edges with spin–orbit coupling (methods run: r²SCAN+SOC) used 3.2 vCPU-minutes.", "A calculation may also rest on runs that weren't added for it."]}}